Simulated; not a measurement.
{"formula": "C12H19NO6", "space_group": "P2_1", "property": "effective masses", "method": {"name": "r²SCAN+rVV10 without spin–orbit coupling or phonons, as the bare bands' conductivity masses, averaged over each edge's carriers at 300 K", "program": "The DFT code and BoltzTraP2 26.3.1"}, "notes": ["A carrier's mass is the harmonic mean over directions.", "The distance to the next band is the least at one k-point, among the states within 0.1 eV of the edge.", "Values are capped at 50 mₑ. A heavier mass is only rough, and the interpolation's noise can make it far too light.", "Coordinates of k are in the reciprocal axes of the conventional cell.", "The remaining notes are on the crystal's structure and ground state.", "In a crystal of molecules, the gap in r²SCAN+rVV10 was typically 35 to 45% narrower than by G₀W₀ in our tests."], "values": {"electron_mass_mₑ": 5.6, "electron_masses_by_direction_mₑ": {"along b": 2.1, "at 11° from a": 30, "at 11° from the normal to the ab plane": 43}, "electron_density_of_states_mass_mₑ": 5.1, "effective_density_of_conduction_states_at_300_K_per_cm3": 2.9e+20, "conduction_bottom_at": "Γ", "distance_to_the_next_conduction_band_eV": 0.24, "hole_mass_mₑ": 4.1, "hole_masses_by_direction_mₑ": {"along b": 1.5, "along c": 12, "normal to the bc plane": "over 50"}, "hole_density_of_states_mass_mₑ": 5.3, "effective_density_of_valence_states_at_300_K_per_cm3": 3.1e+20, "valence_top_at": "zone-boundary point k = (0.5, 0, 0)", "distance_to_the_next_valence_band_eV": 0.18}, "structure": {"cell": {"a": 9.646, "b": 6.077, "c": 11.425, "beta": 111.85}, "sites": [["C", "2a", 0.0115, 0.0185, 0.1097], ["C", "2a", 0.0515, 0.8428, 0.1991], ["C", "2a", 0.0688, 0.2062, 0.8334], ["C", "2a", 0.1038, 1, 0.781], ["C", "2a", 0.131, 0.4784, 0.9702], ["C", "2a", 0.159, 0.6877, 0.5868], ["C", "2a", 0.252, 0.5209, 0.547], ["C", "2a", 0.2629, 0.8668, 0.6659], ["C", "2a", 0.3792, 0.7539, 0.7801], ["C", "2a", 0.376, 0.4787, 0.4065], ["C", "2a", 0.429, 0.9477, 0.1542], ["C", "2a", 0.4637, 0.5784, 0.7369], ["H", "2a", 0.0284, 0.1732, 0.5639], ["H", "2a", -0.0002, 0.9125, 0.729], ["H", "2a", 0.0785, 0.158, 0.1052], ["H", "2a", 0.11, 0.596, 0.6452], ["H", "2a", 0.1532, 0.8216, 0.2806], ["H", "2a", 0.1689, 0.8935, 0.86], ["H", "2a", 0.2081, 0.5615, 0.0518], ["H", "2a", 0.182, 0.3831, 0.4965], ["H", "2a", 0.252, 0.1773, 0.7275], ["H", "2a", 0.2883, 0.3704, 0.3442], ["H", "2a", 0.3207, 0.9408, 0.6092], ["H", "2a", 0.324, 0.6718, 0.8366], ["H", "2a", 0.3492, 0.0597, 0.0885], ["H", "2a", 0.3672, 0.8321, 0.1902], ["H", "2a", 0.4229, 0.576, 0.35], ["H", "2a", 0.4646, 0.3782, 0.4729], ["H", "2a", 0.4734, 0.1809, 0.8773], ["H", "2a", 0.5012, 0.8764, 0.9455], ["H", "2a", 0.4718, 0.161, 0.3118], ["O", "2a", 0.0479, 0.784, 0.4828], ["O", "2a", 0.1817, 0.2887, 0.9368], ["O", "2a", 0.3151, 0.628, 0.4701], ["O", "2a", 0.363, 0.4233, 0.6541], ["O", "2a", 0.4836, 0.9109, 0.8564], ["O", "2a", 0.4943, 0.3314, 0.9114], ["N", "2a", 0.1813, 0.0479, 0.6949]], "relaxed_in": "r²SCAN+rVV10", "starting_structure": "a measured one from the Crystallography Open Database"}, "ground_state": {"method": "r²SCAN+rVV10", "program": "dft", "energy_above_hull_meV_per_atom": 230, "magnetic_order": "none"}, "notes_on_the_results": {"notes": ["The valence band comes within 0.02 eV of its top at Γ too.", "Holes, whose edge lies at the zone-boundary point k = (0.5, 0, 0): 1.54 mₑ along b, 12.5 along c and 1100 normal to the bc plane, with a harmonic mean of 4.11. Their band comes within 0.02 eV of that edge at Γ, where the gap counts as direct. Their density-of-states mass, with all bands and valleys, is 5.30 mₑ. At the edge's own wavevector, the next band lies 0.34 eV lower. Among the states within 0.1 eV of the edge, that vertical distance falls to about 0.18 eV."], "on_the_method": {"known_error": "We have no test on crystals of molecules or on bands as narrow as its electrons' and holes', whose masses depend strongly on the functional, and whose real carriers often hop as small polarons."}}, "run_times": {"this_property": ["r²SCAN+rVV10 single point with band energies, 4 runs (76 atoms, 16 k-points): from 31 s (bands at 33 k-points) to 2.2 min (bands at 320 k-points) on 16 vCPUs, summing to 5.8 min.", "BoltzTraP2, band interpolation and Boltzmann transport (76 atoms, 6 bands, 161 irreducible k-points): 2 s on 4 vCPUs (Intel Xeon).", "Together these used 92 vCPU-minutes."]}}